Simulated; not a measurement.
{"formula": "Y2RuB10", "space_group": "Pbam", "property": "Mössbauer parameters", "of": {"nucleus": "99Ru"}, "method": {"name": "r²SCAN", "program": "dft", "known_error": "In our tests its isomer shifts missed 11 measured ones by 0.06 mm/s on average, of a range of 1.9."}, "notes": ["The parameters are for atoms at rest. Velocities are for the γ ray of 89.4 keV. The coupling is eQVzz, for the excited level's tabulated quadrupole moment Q of +231 mb (Stone, IAEA, INDC(NDS)-0833, 2021).", "The isomer shift is against Ru metal, from the density at the nucleus by a straight line that is fitted to the measured shifts of 11 sites. Four of those are complex ions, which we calculated in salts of our own choice. We haven't compared this nucleus's calculated couplings with measured ones.", "Where the asymmetry is near 1, the signs and Vzz's axis say little."], "values": {"sites": {"Ru": {"isomer_shift_mm_per_s": -0.04, "quadrupole_coupling_mm_per_s": -0.3, "Vzz_1e21_V_per_m2": -3.89, "asymmetry": 0.94, "Vzz_axis": "at 35° to its shortest bond (to B)"}}}, "structure": {"cell": {"a": 5.696, "b": 11.304, "c": 4.164}, "sites": [["Y", "4g", 0.2247, 0.3708, 0], ["Ru", "2b", 0, 0, 0.5], ["B", "4h", 0.0573, 0.1923, 0.5], ["B", "4h", 0.1204, 0.5415, 0.5], ["B", "4h", 0.1347, 0.6976, 0.5], ["B", "8i", 0.2229, 0.1186, 0.2003]], "relaxed_in": "r²SCAN", "starting_structure": "a calculated one from the Alexandria database"}, "ground_state": {"method": "r²SCAN", "program": "dft", "energy_above_hull_meV_per_atom": 28, "magnetic_order": "none"}, "notes_on_the_results": {"notes": ["By Löwdin's projections, Ru's d orbitals hold 7.19 electrons, and dxy + dx²−y² − (dxz + dyz)/2 − dz² is +0.40, with z along the axis of Vzz. These counts move charge from anions to cations, so they compare only between sites with like neighbours, and to about 0.03 electron. A positive imbalance makes Vzz more positive, but uneven p orbitals, which aren't counted, often outweigh it."]}, "run_times": {"this_property": ["r²SCAN single point with electric field gradients, 2 runs (26 atoms): 8 s (192 k-points) and 11 s (378 k-points) on 16 vCPUs (AMD EPYC).", "r²SCAN single point (26 atoms, 324 k-points): 18 s on 16 vCPUs (AMD EPYC).", "Together these used 9.9 vCPU-minutes."]}}